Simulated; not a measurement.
{"formula": "C16H11FO4", "space_group": "P-1", "property": "electric field gradients and quadrupole couplings", "method": {"name": "r²SCAN+rVV10", "program": "dft", "known_error": "In our tests on 74 crystals, 83 quadrupole couplings of various elements lay typically 10% from the measured ones, and within 25% four times in five, though small ones can be far off."}, "notes": ["The gradients are for atoms at rest. Vzz is the tensor's principal value of largest size. A coupling is the size of eQVzz/h, for the isotope's tabulated quadrupole moment Q (Stone, IAEA, INDC(NDS)-0833, 2021). A site's number counts its element's sites in the structure's order.", "Our tests had no ²H. Where water or a CH₃, NH₃ or NH₄ group turns, a measured coupling is an average, and can be far smaller.", "The remaining notes are on the crystal's structure and ground state.", "In a crystal of molecules, the gap in r²SCAN+rVV10 was typically 35 to 45% narrower than by G₀W₀ in our tests."], "caution": "Some of these results are doubtful; see the notes after them.", "values": {"sites": {"C1": {"Vzz_1e21_V_per_m2": -4.5, "asymmetry": 0.84}, "C2": {"Vzz_1e21_V_per_m2": 1.95, "asymmetry": 0.68}, "C3": {"Vzz_1e21_V_per_m2": -1.48, "asymmetry": 0.93}, "C4": {"Vzz_1e21_V_per_m2": 3.58, "asymmetry": 0.23}, "C5": {"Vzz_1e21_V_per_m2": 2.94, "asymmetry": 0.07}, "C6": {"Vzz_1e21_V_per_m2": 2.11, "asymmetry": 0.31}, "C7": {"Vzz_1e21_V_per_m2": 2.27, "asymmetry": 0.22}, "C8": {"Vzz_1e21_V_per_m2": 3.04, "asymmetry": 0.09}, "C9": {"Vzz_1e21_V_per_m2": 3.54, "asymmetry": 0.91}, "C10": {"Vzz_1e21_V_per_m2": 1.53, "asymmetry": 0.45}, "C11": {"Vzz_1e21_V_per_m2": 2.46, "asymmetry": 0.42}, "C12": {"Vzz_1e21_V_per_m2": -4.92, "asymmetry": 0.98}, "C13": {"Vzz_1e21_V_per_m2": 2.16, "asymmetry": 0.29}, "C14": {"Vzz_1e21_V_per_m2": -3.38, "asymmetry": 0.54}, "C15": {"Vzz_1e21_V_per_m2": -3.5, "asymmetry": 0.45}, "C16": {"Vzz_1e21_V_per_m2": 2.46, "asymmetry": 0.23}, "H1": {"Vzz_1e21_V_per_m2": 2.82, "asymmetry": 0.05, "isotope": "2H", "quadrupole_coupling_size_MHz": 0.195, "highest_NQR_line_MHz": 0.149}, "H2": {"Vzz_1e21_V_per_m2": 2.9, "asymmetry": 0.08, "isotope": "2H", "quadrupole_coupling_size_MHz": 0.2, "highest_NQR_line_MHz": 0.154}, "H3": {"Vzz_1e21_V_per_m2": 2.89, "asymmetry": 0.06, "isotope": "2H", "quadrupole_coupling_size_MHz": 0.2, "highest_NQR_line_MHz": 0.153}, "H4": {"Vzz_1e21_V_per_m2": 2.65, "asymmetry": 0.06, "isotope": "2H", "quadrupole_coupling_size_MHz": 0.183, "highest_NQR_line_MHz": 0.14}, "H5": {"Vzz_1e21_V_per_m2": 2.81, "asymmetry": 0.06, "isotope": "2H", "quadrupole_coupling_size_MHz": 0.194, "highest_NQR_line_MHz": 0.149}, "H6": {"Vzz_1e21_V_per_m2": 2.91, "asymmetry": 0.07, "isotope": "2H", "quadrupole_coupling_size_MHz": 0.201, "highest_NQR_line_MHz": 0.154}, "H7": {"Vzz_1e21_V_per_m2": 2.87, "asymmetry": 0.07, "isotope": "2H", "quadrupole_coupling_size_MHz": 0.198, "highest_NQR_line_MHz": 0.152}, "H8": {"Vzz_1e21_V_per_m2": 2.84, "asymmetry": 0.07, "isotope": "2H", "quadrupole_coupling_size_MHz": 0.196, "highest_NQR_line_MHz": 0.151}, "H9": {"Vzz_1e21_V_per_m2": 2.43, "asymmetry": 0.17, "isotope": "2H", "quadrupole_coupling_size_MHz": 0.168, "highest_NQR_line_MHz": 0.133}, "H10": {"Vzz_1e21_V_per_m2": 2.54, "asymmetry": 0.05, "isotope": "2H", "quadrupole_coupling_size_MHz": 0.176, "highest_NQR_line_MHz": 0.134}, "H11": {"Vzz_1e21_V_per_m2": 2.92, "asymmetry": 0.07, "isotope": "2H", "quadrupole_coupling_size_MHz": 0.202, "highest_NQR_line_MHz": 0.155}, "O1": {"Vzz_1e21_V_per_m2": 17.2, "asymmetry": 0.91, "Vzz_axis": "at 38° to its shortest bond (to C)", "isotope": "17O", "quadrupole_coupling_size_MHz": 10.6, "highest_NQR_line_MHz": 2.86}, "O2": {"Vzz_1e21_V_per_m2": 12.9, "asymmetry": 0.32, "Vzz_axis": "at 46° to the line to its nearest atom, an H", "isotope": "17O", "quadrupole_coupling_size_MHz": 7.97, "highest_NQR_line_MHz": 2.35}, "O3": {"Vzz_1e21_V_per_m2": -13.4, "asymmetry": 0.4, "Vzz_axis": "at 87° to its shortest bond (to C)", "isotope": "17O", "quadrupole_coupling_size_MHz": 8.32, "highest_NQR_line_MHz": 2.42}, "O4": {"Vzz_1e21_V_per_m2": 16.9, "asymmetry": 0.89, "Vzz_axis": "at 38° to its shortest bond (to C)", "isotope": "17O", "quadrupole_coupling_size_MHz": 10.4, "highest_NQR_line_MHz": 2.81}, "F": {"Vzz_1e21_V_per_m2": 27.1, "asymmetry": 0.17}}}, "structure": {"cell": {"a": 5.65, "b": 7.992, "c": 13.597, "alpha": 98.53, "beta": 91.01, "gamma": 90.01}, "sites": [["C", "2i", 0.0228, 0.2989, 0.4012], ["C", "2i", 0.029, 0.5183, 0.7546], ["C", "2i", 0.0457, 0.4112, 0.8345], ["C", "2i", 0.103, 0.7192, 0.1575], ["C", "2i", 0.1751, 0.3864, 0.2551], ["C", "2i", 0.1836, 0.6107, 0.6067], ["C", "2i", 0.2019, 0.2932, 0.333], ["C", "2i", 0.2095, 0.5209, 0.6861], ["C", "2i", 0.2347, 0.4523, 0.91], ["C", "2i", 0.2829, 0.7935, 0.2273], ["C", "2i", 0.2936, 0.7807, 0.3303], ["C", "2i", 0.3029, 0.9665, 0.8949], ["C", "2i", 0.3365, 0.06, 0.6456], ["C", "2i", 0.3524, 0.0409, 0.7443], ["C", "2i", 0.4603, 0.8919, 0.1947], ["C", "2i", 0.4762, 0.8524, 0.391], ["H", "2i", 0.0864, 0.7764, 0.0901], ["H", "2i", 0.1539, 0.7145, 0.3619], ["H", "2i", 0.189, 0.0104, 0.5985], ["H", "2i", 0.1817, 1.0291, 0.9503], ["H", "2i", 0.3164, 0.3873, 0.2023], ["H", "2i", 0.3191, 0.6095, 0.5511], ["H", "2i", 0.3577, 0.2169, 0.3409], ["H", "2i", 0.3685, 0.4476, 0.6929], ["H", "2i", 0.3826, 0.3967, 0.027], ["H", "2i", 0.3479, 0.8389, 0.9079], ["H", "2i", 0.4785, 0.8396, 0.4692], ["O", "2i", 0.1995, 0.9599, 0.7976], ["O", "2i", 0.2377, 0.3633, 0.9844], ["O", "2i", 0.3846, 0.563, 0.9035], ["O", "2i", 0.4844, 0.9327, 0.102], ["F", "2i", 0.0497, 0.2111, 0.4785]], "relaxed_in": "r²SCAN+rVV10", "starting_structure": "a measured one from the Crystallography Open Database"}, "ground_state": {"method": "r²SCAN+rVV10", "program": "dft", "energy_above_hull_meV_per_atom": 268, "magnetic_order": "none"}, "notes_on_the_results": {"notes": ["By Löwdin's projections, O1's p orbital along the axis of Vzz holds 1.25 electrons, and the two across it 1.72 each on average; O3's p orbital along the axis of Vzz holds 1.81 electrons, and the two across it 1.49 each on average; O4's p orbital along the axis of Vzz holds 1.26 electrons, and the two across it 1.72 each on average. These counts move charge from anions to cations, so they compare only between sites with like neighbours, and to about 0.03 electron. In our tests such counts followed large changes of a gradient, but not always those of about 10%.", "Where the asymmetry is near 1, Vzz's sign and axis say little.", "The remaining notes are on the crystal's structure and ground state.", "Its volume ends 7% smaller than in the measured structure from which it began. The calculation leaves out thermal and zero-point expansion."]}, "run_times": {"this_property": ["r²SCAN+rVV10 single point with electric field gradients (64 atoms, 80 k-points): 26 s on 16 vCPUs (AMD EPYC).", "r²SCAN+rVV10 single point (64 atoms, 80 k-points): 85 s on 16 vCPUs (Intel Xeon).", "Together these used 30 vCPU-minutes."]}}